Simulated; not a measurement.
{"case": "F as an interstitial at the interface of Si₀.₇₅Ge₀.₂₅ on Si(110)", "method": "The results below are calculated by density functional theory, and not measured. Each follows the name of its functional. The learned potential PET-MAD relaxed 243 starting structures. From its lowest, the roomiest holes and displacements of the best, r²SCAN in our DFT code (PAW, 500 eV, Gaussian smearing of 0.1 eV) relaxed 29 to 0.02 eV/Å on a shifted 3×3 k-mesh, and gave the listed sites' values on 7×7. The cell keeps the clean superlattice's size. HSE06, also in our DFT code, ran on the whole cell at r²SCAN's structures. Its value is its difference from r²SCAN on 3×3, added to r²SCAN's. Taking that on 2×2 instead moves the energies and shifts that are given by up to 0.01 eV. Band edges are the bulk crystal's in the same functional, placed in the cell by the potential at its atoms. For the lower density, only each region's lowest site, and any undistorted rival of a distorted one, were relaxed again by r²SCAN in a wider cell, with spin where they had it and values on 3×4. The meshes leave a change of under about 0.03 eV between the densities unresolved. A site has spin only where a moment is given. Nothing has spin–orbit coupling.", "check_against_measurements": "Eight partition energies, of B, P and As between Si or Ge and SiGe and of Be and Zn at junctions on GaAs and InP, were compared with values worked out from measured concentrations, after scaling to the measured alloy where that differed. r²SCAN had the preferred side right in all eight and missed them by 0.05 eV (root mean square), and HSE06 by 0.07 eV, against 0.12 eV for guessing no preference. Arsenic was tested only against Ge, and the values on Si are means over two ordered alloys, of which that with 25% Ge gave P no preference. No measurement tested the segregation energies to the interface itself, the shifts, the offsets, any interstitial, any other dopant or host, or any other sort of junction.", "numerical_checks": "In 13 cases at such junctions, r²SCAN single points in VASP came within 0.02 eV of our DFT code's for one segregation energy each and any shift, and a finer k-mesh moved those by up to 0.02 eV. A longer search found no lower site for that energy. In eight more, with Li, Na, Cu, Br, Tl, Pb, Sc and Cd, r²SCAN in VASP came within 0.03 eV.", "limits": "This is one ordered interface at 0 K, with one dopant atom in each cell. It has no steps, dislocations, vacancies, clusters or second phases, which can dominate a real sample, and nothing tests whether so much of the dopant would dissolve.", "interface": "Calculated figures here are r²SCAN's, unless another method is named. The cell is a coherent (110) superlattice of 27 Å of Si and 27 Å of Si₀.₇₅Ge₀.₂₅, in the diamond structure, at r²SCAN's lattice constant of Si (a = 5.444 Å). The Si₀.₇₅Ge₀.₂₅ is compressed by 0.9% in the plane. The Si₀.₇₅Ge₀.₂₅ is an ordered stand-in for the random alloy, in which every atom has one Ge and three Si neighbours. The atoms and the period were relaxed in r²SCAN from the ideal lattice's sites. No intermixed or stepped interface was tried, and there are no dislocations.", "definitions": "The segregation energy is that of the cell with F on the lowest site found at the interface, less that with it on the lowest found in one side's interior, both as an interstitial. It is negative where the dopant prefers the interface, which reaches from about 3.9 Å under the boundary to 3.9 Å over it. The boundary is the height at which Si, below, meets Si₀.₇₅Ge₀.₂₅. The energies in sites count from that lowest site at the interface. Every cell is neutral and has one dopant, so in an interior too the dopants form a sheet. Its carriers can pass to the other side, 1 to 2 nm away, so that reference isn't a bulk crystal's at a set Fermi level. The shift is the rise that the dopant gives to the bands of Si₀.₇₅Ge₀.₂₅ against those of Si, from the electrostatic potential at each side's deep atoms, followed along its slope to the boundary. Only one of the cell's two interfaces is doped. An offset is the edge of Si₀.₇₅Ge₀.₂₅ less that of Si. F was also tried in place of Ge or Si, with DFT only where the potential put that near the lowest. Sites that replace different atoms are compared at the chemical potentials that the crystals Si and Si₃Ge set.", "warnings": ["The alloy is one ordered arrangement. In r²SCAN two such alloys on Si departed from a steady trend with Ge by about 0.1 eV in the conduction offset and 0.06 eV in donors' energies, so smaller values needn't have a random alloy's sign."], "dopant_density_in_1e14_per_cm2": 1.19, "segregation_energy_eV": {"from the interior of Si": {"r2SCAN": -0.04, "HSE06": -0.04}, "from the interior of Si₀.₇₅Ge₀.₂₅": {"r2SCAN": 0.0, "HSE06": -0.01}}, "band_offset_shift_eV": {"r2SCAN": null, "HSE06": null}, "lowest_site_at_the_interface": {"relaxed_in": "r2SCAN", "place": "the interface", "sort": "as an interstitial", "height_over_the_boundary_A": 1.9, "neighbours": "2 Si at 1.76 Å"}, "partition_energy_eV": {"inside Si₀.₇₅Ge₀.₂₅ less inside Si": {"r2SCAN": -0.03, "HSE06": -0.03}}, "band_offsets_eV": {"r2SCAN": {"clean": {"valence": 0.18, "conduction": -0.09}}, "HSE06": {"clean": {"valence": 0.2, "conduction": -0.09}}}, "at_a_lower_density_in_r2SCAN": {"dopant_density_in_1e14_per_cm2": 0.6, "segregation_energy_eV": {"from the interior of Si": -0.07, "from the interior of Si₀.₇₅Ge₀.₂₅": 0.01}, "band_offset_shift_eV": null, "neighbours_at_the_interface": "2 Si at 1.76 Å"}, "sites": [{"relaxed_in": "r2SCAN", "place": "the interior of Si", "sort": "as an interstitial", "height_over_the_boundary_A": -15.4, "neighbours": "2 Si at 1.76 Å", "counts_as_the_interface": false, "energy_eV": {"r2SCAN": 0.04, "HSE06": 0.04}}, {"relaxed_in": "r2SCAN", "place": "the interior of Si", "sort": "as an interstitial", "height_over_the_boundary_A": -14.5, "neighbours": "2 Si at 1.75 Å", "counts_as_the_interface": false, "energy_eV": {"r2SCAN": 0.1}}, {"relaxed_in": "r2SCAN", "place": "the interface", "sort": "as an interstitial", "height_over_the_boundary_A": -1.8, "neighbours": "2 Si at 1.76 Å", "counts_as_the_interface": true, "energy_eV": {"r2SCAN": 0.02}, "band_offset_shift_eV": {"r2SCAN": null}}, {"relaxed_in": "r2SCAN", "place": "the interface", "sort": "as an interstitial", "height_over_the_boundary_A": 0.1, "neighbours": "2 Si at 1.76 to 1.77 Å", "counts_as_the_interface": true, "energy_eV": {"r2SCAN": 0.01}, "band_offset_shift_eV": {"r2SCAN": null}}, {"relaxed_in": "r2SCAN", "place": "the interface", "sort": "as an interstitial", "height_over_the_boundary_A": 1.9, "neighbours": "2 Si at 1.76 Å", "counts_as_the_interface": true, "energy_eV": {"r2SCAN": 0.0, "HSE06": 0.0}, "band_offset_shift_eV": {"r2SCAN": null, "HSE06": null}}, {"relaxed_in": "r2SCAN", "place": "the interface", "sort": "as an interstitial", "height_over_the_boundary_A": 2.1, "neighbours": "2 Si at 1.76 to 1.77 Å", "counts_as_the_interface": true, "energy_eV": {"r2SCAN": 0.01, "HSE06": 0.01}, "band_offset_shift_eV": {"r2SCAN": null, "HSE06": null}}, {"relaxed_in": "r2SCAN", "place": "the interior of Si₀.₇₅Ge₀.₂₅", "sort": "as an interstitial", "height_over_the_boundary_A": 11.7, "neighbours": "2 Si at 1.76 Å", "counts_as_the_interface": false, "energy_eV": {"r2SCAN": 0.0, "HSE06": 0.01}}], "change_in_an_electrons_potential_energy": {"about": "In r²SCAN, with the dopant on that lowest site: the median over the other atoms in slices of 4 Å, against the deep atoms of Si.", "height_over_the_boundary_A": [-25, -21, -17, -13, -10, -6, -2, 2, 6, 10, 14, 18, 21, 25], "eV": [0.03, 0.03, 0.02, 0.01, -0.02, -0.08, -0.21, -0.36, -0.23, -0.11, -0.04, 0.0, 0.02, 0.03]}, "why_null": ["For r²SCAN's shift, HSE06's shift, the lower density's shift and a shift in sites: the doped cell has a partly filled band or bent bands, so that the shift depends on where it's read."], "structures": {"about": "Cartesian positions in Å, both relaxed in r²SCAN. The doped one has the lowest site at the interface, and began from PET-MAD's relaxed structure. Atoms count from 1.", "cell": [[9.4299, 0.0, 0.0], [3.1433, 8.8906, 0.0], [0.0, 0.0, 54.2579]], "boundary_z": 26.69, "clean": ["Si -0.015 0.019 0.723", "Si 6.272 4.464 0.723", "Si 7.082 6.674 0.694", "Si 0.796 2.229 0.694", "Si 7.061 -0.008 0.693", "Si 3.918 4.437 0.693", "Si 3.150 2.212 0.707", "Si 9.436 6.657 0.707", "Si 3.925 7.783 2.631", "Si 7.069 3.338 2.630", "Si 6.284 7.782 2.619", "Si 9.428 3.337 2.619", "Si 6.284 1.113 2.619", "Si 3.141 5.558 2.619", "Si 3.930 1.110 2.634", "Si 10.217 5.555 2.634", "Si 3.139 2.227 4.552", "Si 9.427 6.672 4.551", "Si 7.069 6.668 4.545", "Si 0.782 2.223 4.546", "Si 7.073 0.002 4.546", "Si 3.929 4.448 4.546", "Si 0.000 0.000 4.557", "Si 6.286 4.445 4.557", "Si 3.926 1.113 6.475", "Si 10.213 5.559 6.475", "Si 6.285 7.780 6.472", "Si 9.428 3.336 6.473", "Si 3.928 7.780 6.479", "Si 7.071 3.335 6.480", "Si 6.285 1.113 6.472", "Si 3.141 5.558 6.472", "Si -0.002 0.001 8.402", "Si 6.284 4.447 8.402", "Si 7.071 6.669 8.398", "Si 0.784 2.224 8.399", "Si 7.070 0.001 8.398", "Si 3.926 4.446 8.398", "Si 3.141 2.224 8.400", "Si 9.428 6.669 8.401", "Si 3.927 7.781 10.326", "Si 7.070 3.336 10.326", "Si 6.285 7.781 10.324", "Si 9.428 3.336 10.324", "Si 6.285 1.113 10.324", "Si 3.142 5.558 10.324", "Si 3.928 1.112 10.325", "Si 10.214 5.558 10.325", "Si 3.141 2.223 12.250", "Si 9.428 6.669 12.249", "Si 7.070 6.669 12.249", "Si 0.784 2.224 12.249", "Si 7.070 0.001 12.249", "Si 3.927 4.446 12.249", "Si -0.002 0.001 12.250", "Si 6.284 4.446 12.251", "Si 3.927 1.113 14.175", "Si 10.214 5.558 14.175", "Si 6.285 7.781 14.175", "Si 9.428 3.335 14.175", "Si 3.928 7.780 14.174", "Si 7.071 3.335 14.174", "Si 6.285 1.112 14.175", "Si 3.142 5.558 14.175", "Si -0.001 0.001 16.098", "Si 6.285 4.446 16.099", "Si 7.071 6.669 16.100", "Si 0.784 2.223 16.100", "Si 7.071 0.001 16.101", "Si 3.927 4.447 16.100", "Si 3.142 2.224 16.099", "Si 9.428 6.669 16.100", "Si 3.928 7.780 18.023", "Si 7.071 3.335 18.023", "Si 6.285 7.780 18.025", "Si 9.429 3.335 18.026", "Si 6.285 1.112 18.026", "Si 3.142 5.557 18.027", "Si 3.927 1.113 18.024", "Si 10.214 5.557 18.024", "Si 3.142 2.222 19.949", "Si 9.429 6.668 19.949", "Si 7.071 6.670 19.952", "Si 0.785 2.224 19.952", "Si 7.071 0.000 19.952", "Si 3.929 4.445 19.952", "Si -0.001 0.002 19.945", "Si 6.285 4.447 19.945", "Si 3.930 1.110 21.873", "Si 10.217 5.555 21.873", "Si 6.284 7.779 21.879", "Si 9.427 3.334 21.879", "Si 3.926 7.782 21.868", "Si 7.070 3.336 21.867", "Si 6.287 1.113 21.878", "Si 3.144 5.558 21.877", "Si 0.000 -0.002 23.793", "Si 6.287 4.443 23.793", "Si 7.073 6.667 23.804", "Si 0.787 2.222 23.804", "Si 7.071 0.000 23.804", "Si 3.929 4.446 23.805", "Si 3.141 2.227 23.791", "Si 9.427 6.672 23.791", "Si 3.941 7.763 25.700", "Si 7.084 3.317 25.700", "Si 6.295 7.789 25.729", "Si 9.438 3.343 25.729", "Si 6.274 1.107 25.730", "Si 3.131 5.552 25.730", "Si 3.920 1.123 25.716", "Si 10.207 5.568 25.717", "Si 3.149 2.214 27.658", "Si 9.435 6.659 27.658", "Si 7.085 6.703 27.667", "Si 0.799 2.258 27.667", "Si 7.035 -0.001 27.667", "Si 3.892 4.444 27.667", "Ge -0.014 0.020 27.631", "Ge 6.273 4.465 27.631", "Si 3.937 1.100 29.586", "Si 10.224 5.545 29.586", "Si 6.313 7.774 29.617", "Si 9.456 3.328 29.617", "Ge 3.931 7.776 29.623", "Ge 7.075 3.331 29.623", "Si 6.283 1.084 29.617", "Si 3.139 5.530 29.617", "Si -0.003 0.005 31.581", "Si 6.283 4.451 31.580", "Si 7.046 6.670 31.565", "Si 0.760 2.225 31.566", "Si 7.080 0.026 31.566", "Si 3.936 4.472 31.566", "Ge 3.138 2.232 31.533", "Ge 9.424 6.676 31.532", "Si 3.937 7.769 33.492", "Si 7.080 3.324 33.492", "Si 6.283 7.753 33.515", "Si 9.427 3.308 33.515", "Si 6.313 1.106 33.515", "Si 3.169 5.551 33.515", "Ge 3.934 1.104 33.529", "Ge 10.220 5.550 33.529", "Si 3.139 2.230 35.480", "Si 9.425 6.675 35.481", "Si 7.078 6.693 35.465", "Si 0.792 2.247 35.465", "Si 7.047 0.003 35.465", "Si 3.904 4.448 35.465", "Ge -0.004 0.006 35.440", "Ge 6.283 4.451 35.440", "Si 3.936 1.102 37.393", "Si 10.223 5.547 37.392", "Si 6.312 7.774 37.415", "Si 9.456 3.329 37.414", "Ge 3.933 7.771 37.436", "Ge 7.078 3.326 37.435", "Si 6.283 1.085 37.415", "Si 3.140 5.530 37.415", "Si -0.006 0.008 39.385", "Si 6.281 4.453 39.384", "Si 7.047 6.672 39.365", "Si 0.760 2.227 39.365", "Si 7.077 0.024 39.365", "Si 3.934 4.470 39.365", "Ge 3.139 2.228 39.342", "Ge 9.425 6.673 39.341", "Si 3.935 7.770 41.296", "Si 7.079 3.325 41.295", "Si 6.282 7.753 41.316", "Si 9.426 3.308 41.316", "Si 6.312 1.106 41.315", "Si 3.169 5.552 41.315", "Ge 3.934 1.104 41.338", "Ge 10.220 5.550 41.338", "Si 3.136 2.231 43.287", "Si 9.423 6.676 43.287", "Si 7.076 6.692 43.266", "Si 0.789 2.247 43.266", "Si 7.046 0.004 43.266", "Si 3.903 4.450 43.265", "Ge -0.005 0.005 43.245", "Ge 6.281 4.450 43.244", "Si 3.934 1.103 45.199", "Si 10.221 5.549 45.199", "Si 6.313 7.775 45.215", "Si 9.456 3.330 45.215", "Ge 3.934 7.772 45.240", "Ge 7.077 3.327 45.240", "Si 6.281 1.086 45.216", "Si 3.138 5.531 45.215", "Si -0.008 0.010 47.188", "Si 6.279 4.455 47.188", "Si 7.047 6.672 47.166", "Si 0.760 2.227 47.166", "Si 7.076 0.025 47.165", "Si 3.932 4.470 47.165", "Ge 3.139 2.228 47.151", "Ge 9.426 6.673 47.151", "Si 3.932 7.773 49.100", "Si 7.076 3.328 49.100", "Si 6.279 7.753 49.114", "Si 9.423 3.308 49.114", "Si 6.313 1.108 49.114", "Si 3.170 5.553 49.114", "Ge 3.935 1.102 49.148", "Ge 10.222 5.549 49.149", "Si 3.134 2.234 51.095", "Si 9.420 6.680 51.095", "Si 7.074 6.695 51.063", "Si 0.788 2.250 51.063", "Si 7.045 0.005 51.064", "Si 3.902 4.451 51.064", "Ge -0.003 0.003 51.057", "Ge 6.283 4.449 51.057", "Si 3.921 1.121 53.023", "Si 10.208 5.566 53.023", "Si 6.323 7.781 53.014", "Si 9.467 3.336 53.014", "Ge 3.941 7.761 53.052", "Ge 7.085 3.316 53.051", "Si 6.271 1.078 53.013", "Si 3.128 5.523 53.013"], "doped": ["Si -0.011 0.018 0.724", "Si 6.276 4.463 0.724", "Si 7.086 6.673 0.696", "Si 0.799 2.228 0.696", "Si 7.066 -0.009 0.696", "Si 3.922 4.436 0.696", "Si 3.152 2.213 0.709", "Si 9.439 6.658 0.709", "Si 3.927 7.785 2.629", "Si 7.070 3.340 2.629", "Si 6.285 7.785 2.616", "Si 9.428 3.339 2.616", "Si 6.284 1.116 2.616", "Si 3.141 5.561 2.616", "Si 3.931 1.111 2.631", "Si 10.218 5.556 2.631", "Si 3.137 2.232 4.544", "Si 9.424 6.677 4.543", "Si 7.067 6.673 4.540", "Si 0.781 2.228 4.540", "Si 7.070 0.007 4.540", "Si 3.927 4.452 4.540", "Si -0.003 0.006 4.549", "Si 6.283 4.451 4.549", "Si 3.922 1.121 6.465", "Si 10.208 5.566 6.464", "Si 6.279 7.790 6.461", "Si 9.422 3.344 6.461", "Si 3.923 7.788 6.470", "Si 7.066 3.342 6.470", "Si 6.278 1.122 6.461", "Si 3.135 5.567 6.461", "Si -0.012 0.014 8.386", "Si 6.275 4.459 8.386", "Si 7.062 6.680 8.384", "Si 0.775 2.235 8.385", "Si 7.061 0.012 8.384", "Si 3.918 4.457 8.385", "Si 3.132 2.236 8.385", "Si 9.419 6.681 8.383", "Si 3.915 7.794 10.307", "Si 7.058 3.349 10.307", "Si 6.271 7.796 10.303", "Si 9.415 3.350 10.304", "Si 6.271 1.128 10.303", "Si 3.128 5.573 10.304", "Si 3.915 1.126 10.307", "Si 10.202 5.571 10.304", "Si 3.124 2.242 12.227", "Si 9.411 6.687 12.221", "Si 7.055 6.686 12.226", "Si 0.768 2.240 12.228", "Si 7.054 0.018 12.226", "Si 3.912 4.463 12.228", "Si -0.019 0.019 12.226", "Si 6.268 4.465 12.226", "Si 3.908 1.133 14.149", "Si 10.196 5.577 14.141", "Si 6.264 7.802 14.145", "Si 9.409 3.356 14.147", "Si 3.908 7.800 14.147", "Si 7.052 3.355 14.147", "Si 6.265 1.134 14.145", "Si 3.122 5.579 14.148", "Si -0.025 0.025 16.066", "Si 6.263 4.472 16.066", "Si 7.049 6.693 16.067", "Si 0.763 2.246 16.071", "Si 7.049 0.025 16.066", "Si 3.907 4.469 16.071", "Si 3.119 2.249 16.069", "Si 9.406 6.694 16.055", "Si 3.903 7.806 17.986", "Si 7.049 3.362 17.986", "Si 6.259 7.810 17.985", "Si 9.404 3.362 17.992", "Si 6.259 1.142 17.985", "Si 3.118 5.585 17.992", "Si 3.903 1.141 17.992", "Si 10.192 5.582 17.970", "Si 3.114 2.257 19.913", "Si 9.401 6.702 19.878", "Si 7.045 6.700 19.906", "Si 0.758 2.251 19.918", "Si 7.044 0.032 19.905", "Si 3.904 4.476 19.918", "Si -0.030 0.031 19.903", "Si 6.260 4.479 19.903", "Si 3.897 1.148 21.835", "Si 10.193 5.580 21.778", "Si 6.251 7.820 21.823", "Si 9.398 3.364 21.842", "Si 3.896 7.815 21.826", "Si 7.042 3.371 21.825", "Si 6.253 1.153 21.823", "Si 3.118 5.591 21.843", "Si -0.040 0.039 23.743", "Si 6.256 4.492 23.742", "Si 7.037 6.709 23.741", "Si 0.757 2.259 23.778", "Si 7.039 0.042 23.741", "Si 3.897 4.479 23.778", "Si 3.109 2.262 23.758", "Si 9.389 6.717 23.658", "Si 3.887 7.798 25.645", "Si 7.062 3.377 25.644", "Si 6.229 7.837 25.649", "Si 9.411 3.370 25.716", "Si 6.246 1.182 25.649", "Si 3.109 5.582 25.716", "Si 3.892 1.157 25.682", "Si 10.186 5.592 25.542", "Si 3.146 2.213 27.651", "Si 9.240 6.931 27.194", "Si 6.965 6.747 27.595", "Si 0.799 2.271 27.664", "Si 7.028 0.125 27.594", "Si 3.873 4.445 27.664", "Ge -0.019 0.021 27.614", "Ge 6.267 4.465 27.614", "Si 3.936 1.097 29.584", "Si 10.420 5.264 30.046", "Si 6.323 7.771 29.616", "Si 9.462 3.184 29.699", "Ge 3.930 7.766 29.634", "Ge 7.080 3.326 29.635", "Si 6.278 1.071 29.616", "Si 3.271 5.472 29.700", "Si 0.015 -0.067 31.632", "Si 6.343 4.406 31.633", "Si 7.053 6.638 31.573", "Si 0.787 2.132 31.649", "Si 7.104 0.006 31.572", "Si 4.013 4.412 31.649", "Ge 3.165 2.190 31.563", "Ge 9.431 6.663 31.661", "Si 3.961 7.715 33.540", "Si 7.121 3.280 33.541", "Si 6.307 7.713 33.536", "Si 9.459 3.260 33.571", "Si 6.340 1.068 33.536", "Si 3.202 5.504 33.570", "Ge 3.962 1.063 33.561", "Ge 10.252 5.504 33.631", "Si 3.168 2.187 35.517", "Si 9.445 6.646 35.555", "Si 7.100 6.658 35.493", "Si 0.824 2.206 35.515", "Si 7.072 -0.030 35.493", "Si 3.931 4.403 35.514", "Ge 0.019 -0.031 35.478", "Ge 6.308 4.416 35.478", "Si 3.961 1.066 37.427", "Si 10.246 5.513 37.450", "Si 6.335 7.741 37.442", "Si 9.481 3.296 37.455", "Ge 3.957 7.737 37.473", "Ge 7.103 3.293 37.473", "Si 6.307 1.053 37.442", "Si 3.162 5.496 37.455", "Si 0.015 -0.021 39.417", "Si 6.302 4.425 39.417", "Si 7.067 6.642 39.394", "Si 0.783 2.196 39.401", "Si 7.099 -0.003 39.394", "Si 3.956 4.440 39.401", "Ge 3.160 2.199 39.371", "Ge 9.444 6.648 39.386", "Si 3.954 7.745 41.325", "Si 7.098 3.300 41.325", "Si 6.300 7.729 41.340", "Si 9.444 3.283 41.345", "Si 6.331 1.083 41.340", "Si 3.188 5.527 41.345", "Ge 3.954 1.078 41.367", "Ge 10.240 5.523 41.376", "Si 3.154 2.210 43.311", "Si 9.439 6.657 43.316", "Si 7.093 6.672 43.290", "Si 0.808 2.226 43.293", "Si 7.063 -0.017 43.290", "Si 3.920 4.427 43.293", "Ge 0.011 -0.014 43.270", "Ge 6.298 4.432 43.270", "Si 3.948 1.086 45.221", "Si 10.235 5.532 45.225", "Si 6.326 7.759 45.235", "Si 9.470 3.314 45.237", "Ge 3.949 7.754 45.263", "Ge 7.092 3.309 45.263", "Si 6.295 1.069 45.235", "Si 3.151 5.514 45.237", "Si 0.004 -0.004 47.205", "Si 6.291 4.442 47.205", "Si 7.058 6.659 47.183", "Si 0.772 2.213 47.184", "Si 7.088 0.012 47.183", "Si 3.945 4.457 47.184", "Ge 3.150 2.216 47.168", "Ge 9.436 6.662 47.170", "Si 3.942 7.764 49.115", "Si 7.085 3.319 49.115", "Si 6.288 7.744 49.127", "Si 9.431 3.298 49.128", "Si 6.322 1.100 49.127", "Si 3.179 5.545 49.128", "Ge 3.945 1.092 49.162", "Ge 10.232 5.537 49.164", "Si 3.142 2.228 51.104", "Si 9.428 6.673 51.104", "Si 7.083 6.688 51.074", "Si 0.797 2.243 51.074", "Si 7.052 -0.002 51.074", "Si 3.909 4.444 51.074", "Ge 0.003 -0.002 51.067", "Ge 6.290 4.443 51.067", "Si 3.927 1.117 53.030", "Si 10.213 5.562 53.030", "Si 6.328 7.779 53.018", "Si 9.471 3.333 53.019", "Ge 3.947 7.756 53.057", "Ge 7.091 3.311 53.057", "Si 6.276 1.074 53.019", "Si 3.133 5.519 53.019", "F 9.897 6.010 28.544"]}, "run_times": ["r²SCAN relaxation in our DFT code, 24 runs (224 to 225 atoms): 134 to 719 s each on 16 vCPUs (AMD EPYC).", "search of the dopant's sites with the learned potential PET-MAD (224 atoms): 779 s on 16 vCPUs (AMD EPYC).", "r²SCAN relaxation in our DFT code, 10 runs (225 to 449 atoms): 118 to 528 s each on 32 vCPUs (AMD EPYC).", "r²SCAN single point in our DFT code, 17 runs (224 to 225 atoms): 48 to 376 s each on 16 vCPUs (AMD EPYC).", "r²SCAN single point in our DFT code, 12 runs (224 to 449 atoms): 272 to 694 s each on 32 vCPUs (AMD EPYC).", "HSE06 single point in our DFT code, 5 runs (224 to 225 atoms): 245 to 514 s each on 60 vCPUs (AMD EPYC, Intel Xeon).", "HSE06 single point in our DFT code, 5 runs (224 to 225 atoms): 109 to 164 s each on 32 vCPUs (AMD EPYC).", "r²SCAN band edges of a bulk crystal in our DFT code, 4 runs (2 to 8 atoms): 4 to 16 s each on 16 vCPUs (AMD EPYC).", "HSE06 band edges of a bulk crystal in our DFT code, 2 runs (2 to 8 atoms): 6 to 18 s each on 16 vCPUs (AMD EPYC)."]}